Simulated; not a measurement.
{"material": "amorphous SiO₂/largely crystalline HfO₂ with an oxide layer of 75% Ce and 25% Ac", "family": "dipole layers between amorphous silica and largely crystalline hafnia", "design": {"dopant": "Ac", "codopant": "Ce", "share": 75}, "added_cations_1e14_per_cm2": {"Ac": 1.81, "Ce": 5.44}, "method": "Learned potentials made this structure. NEP89 quenched the two films, and PET-MAD relaxed them, and then, with every mass set to 25 u, melted the middle of the stack at 5000 K, held it at 3200 K for 4.5 ps, cooled it to 1400 K in 9 ps and then to 100 K, and relaxed it. r²SCAN at 500 eV (PAW, Γ point, dipole correction) then relaxed it for up to 12 steps, towards 0.12 eV/Å. Atoms tagged 0 stayed where the potentials put them, and those tagged 2 moved as one body. The undoped stacks' and crystalline oxides' values were calculated beforehand in the DFT code, with the same PAW files. A threshold shift is the vacuum step of a blank, which is the same stack with a layer of HfO₂, less this stack's.", "check_against_measurements": "This method missed its check: for six elements, differences between mean shifts were 0.32 V off, where 0.25 was allowed and predicting no change gives 0.44. That supports a large change's direction, and not its size. The other quantities are unchecked. No measured shift was compared for Ac. No measured shift was compared for Ce.", "limits": "There is no silicon channel, gate metal or fixed charge, and the layer was put at the interface by hand. The potentials have no explicit long-range electrostatics. PET-MAD's energies favour large dipoles more than r²SCAN's do, so it probably exaggerates differences between layers. The slab's free faces can set its gap. The melt's height is fixed by an assumed volume for each oxide, which the added thickness mostly repeats.", "note": "This is one small glass. Its step scatters from glass to glass by 0.6 to 1.2 V, depending on the layer, so only the mean of many is a prediction. A state's shares are as the DFT code divides it among the atoms, and another division would give other shares.", "zero_of_the_shifts": "The blank only adds HfO₂ to HfO₂, which should shift nothing, yet its vacuum step lies 0.26 ± 0.05 V from that of the stack with no layer, for an unknown cause. So the zero of these shifts is unsure by about that much, and those from the blank were mostly more negative than the measured ones.", "threshold_shift_of_all_cells_V": {"mean": -0.595, "standard_error": 0.069, "cells": 121, "mean_from_the_stack_with_no_layer": -0.328}, "r2SCAN": {"vacuum_step_hafnia_less_silica_eV": -0.664, "slab_gap_eV": 1.687, "highest_filled_state_shares": {"O": 0.93, "Si": 0.0, "Hf": 0.05, "Ac": 0.01, "Ce": 0.01}, "lowest_empty_state_shares": {"O": 0.06, "Si": 0.0, "Hf": 0.0, "Ac": 0.0, "Ce": 0.94}, "threshold_shift_V": -0.07, "largest_force_left_eV_per_angstrom": 0.099, "dopants": {"Ac": {"effective_coordination_number": 6.37, "oxygen_bond_angstrom": 2.568, "share_of_its_oxygens_on_Si": 0.31, "share_of_its_oxygens_on_Hf": 0.46}, "Ce": {"effective_coordination_number": 5.12, "oxygen_bond_angstrom": 2.225, "share_of_its_oxygens_on_Si": 0.33, "share_of_its_oxygens_on_Hf": 0.63}}, "Si_O_Si_bridges": 43, "oxygens_on_one_Si": 10, "O_O_bonds": 0}, "structure_from_the_learned_potentials": {"cell_angstrom": [10.5, 10.5, 30.0], "elements": "O O Si O O O O O O O Si O O O Si Si O O Si Si O O Si Si O O Si O Si Si O Si Si Si Si Si O Si Si O Si O Si O O O O O Si O O O O O O Si O O O O O O O Si O O Si O O O O O O Hf Hf Hf O O O Hf O O O O O Hf O O O Hf Hf Hf O O O Hf O O O O O Hf O O O O O O O Hf O O O O Hf O Hf O O Hf Hf O O O Hf O O O O O Hf O Hf Hf Hf Hf O Hf O O O Hf O Hf O O Ac O Ce Ce Ac O O O O Ce O O Ce O O O O Ce O O Ce", "tags": "10100010110100101111011010000011100011111111101011110000100000100001011122112221211122111112122221211212212122121111121221112222222111121112222111111111111111111111111", "positions_angstrom": [[9.101, 2.13, 10.933], [10.096, 2.97, 6.265], [3.758, 0.704, 12.504], [10.276, 7.886, 8.388], [8.275, 9.634, 7.744], [0.673, 5.413, 7.506], [8.188, 4.51, 10.678], [6.567, 9.819, 5.6], [1.025, 6.437, 9.981], [0.695, 10.217, 14.473], [7.968, 6.648, 6.614], [9.121, 7.022, 12.158], [10.433, 0.871, 7.809], [6.603, 4.826, 8.606], [7.8, 7.672, 11.459], [10.237, 1.318, 6.254], [10.151, 10.426, 11.771], [4.905, 1.866, 12.82], [7.57, 9.792, 13.657], [1.545, 5.112, 10.75], [8.426, 7.992, 5.758], [3.389, 2.891, 11.252], [4.622, 3.395, 12.184], [3.906, 7.888, 8.164], [2.323, 8.529, 11.822], [9.047, 0.356, 5.63], [1.273, 0.52, 8.64], [5.052, 3.951, 6.784], [8.095, 9.594, 6.132], [8.754, 8.41, 8.696], [5.655, 4.163, 11.165], [2.854, 9.344, 10.553], [3.02, 2.874, 9.695], [2.573, 0.771, 6.1], [4.541, 2.48, 7.235], [5.128, 10.182, 6.265], [3.768, 0.128, 10.996], [4.82, 9.892, 14.997], [9.337, 1.211, 12.256], [8.392, 8.621, 10.24], [6.721, 5.042, 10.27], [7.1, 8.703, 12.507], [1.146, 1.197, 13.993], [2.48, 4.414, 9.589], [4.076, 10.037, 13.561], [2.347, 10.496, 7.536], [4.239, 4.206, 13.508], [4.578, 6.407, 8.015], [9.412, 3.562, 10.264], [0.215, 4.152, 11.041], [6.738, 6.581, 10.837], [10.279, 1.992, 13.394], [7.896, 7.128, 8.183], [5.435, 1.147, 6.947], [3.135, 2.264, 6.439], [9.962, 4.317, 7.227], [8.871, 9.185, 14.414], [4.354, 2.448, 8.841], [2.32, 7.533, 7.925], [6.473, 6.124, 6.256], [8.878, 5.3, 6.504], [1.109, 0.936, 5.42], [3.911, 8.495, 9.65], [0.96, 6.769, 8.4], [9.624, 3.639, 8.674], [4.681, 8.892, 7.15], [5.628, 5.337, 7.407], [1.772, 1.92, 9.316], [3.78, 10.468, 5.341], [2.222, 1.144, 12.793], [4.369, 2.131, 18.821], [1.484, 9.868, 9.765], [5.811, 5.674, 22.649], [7.065, 2.172, 24.23], [8.522, 4.169, 19.284], [5.585, 2.094, 20.424], [8.534, 5.676, 22.835], [5.811, 2.172, 22.648], [5.773, 0.423, 24.605], [5.824, 5.577, 20.508], [5.772, 7.429, 24.604], [0.737, 7.214, 14.055], [5.242, 5.732, 15.738], [8.288, 4.903, 14.413], [0.519, 3.924, 24.596], [9.65, 7.424, 23.123], [10.114, 9.088, 18.972], [10.283, 7.432, 21.032], [6.919, 0.752, 19.711], [9.993, 9.489, 16.161], [8.684, 0.146, 18.878], [7.068, 9.171, 24.23], [8.225, 9.27, 17.346], [3.286, 2.175, 22.844], [5.814, 9.169, 22.647], [9.648, 3.924, 23.122], [0.519, 0.424, 24.597], [4.885, 5.564, 18.739], [8.535, 9.173, 22.836], [4.517, 3.946, 20.974], [1.603, 2.288, 18.519], [4.398, 7.427, 23.134], [3.001, 3.96, 16.713], [8.215, 7.422, 24.653], [2.96, 3.924, 24.656], [5.025, 7.433, 20.954], [5.772, 3.926, 24.605], [2.25, 8.689, 19.487], [8.213, 3.924, 24.649], [1.81, 9.173, 24.23], [10.205, 7.57, 16.915], [0.518, 7.424, 24.597], [4.27, 0.49, 16.068], [7.64, 8.774, 19.767], [8.609, 7.483, 18.443], [9.677, 0.756, 17.024], [0.594, 2.166, 20.383], [0.562, 5.668, 22.64], [9.76, 4.005, 20.984], [1.812, 5.672, 24.229], [7.067, 5.674, 24.23], [4.829, 9.2, 18.618], [7.58, 6.062, 19.729], [4.638, 0.355, 21.016], [9.649, 0.425, 23.124], [3.283, 9.177, 22.844], [2.959, 0.425, 24.659], [3.284, 5.676, 22.843], [0.558, 2.172, 22.642], [8.215, 0.423, 24.652], [4.4, 0.425, 23.136], [9.79, 0.381, 20.898], [1.486, 7.649, 17.887], [0.712, 9.313, 20.61], [5.81, 9.25, 20.38], [4.4, 3.927, 23.133], [9.902, 5.693, 18.866], [7.104, 4.881, 15.964], [4.568, 8.367, 15.411], [0.56, 9.169, 22.642], [8.532, 2.173, 22.836], [1.812, 2.174, 24.228], [2.958, 7.424, 24.657], [0.58, 5.604, 20.541], [1.743, 3.853, 20.61], [6.889, 3.653, 20.252], [3.005, 6.162, 14.454], [2.894, 6.902, 16.793], [0.311, 8.644, 12.684], [5.111, 7.282, 17.224], [0.144, 2.963, 16.697], [9.45, 2.261, 19.117], [8.326, 3.984, 17.302], [1.984, 6.052, 19.212], [7.948, 0.72, 12.922], [3.162, 4.094, 18.902], [6.404, 10.118, 14.706], [0.778, 4.688, 14.909], [4.192, 2.714, 15.513], [1.959, 5.46, 12.239], [1.828, 0.546, 20.39], [1.583, 9.569, 17.1], [6.105, 3.126, 15.863], [10.11, 5.23, 13.419], [7.309, 6.645, 17.109], [1.779, 2.018, 15.206], [3.028, 0.165, 18.448]]}, "structure_after_r2SCAN": {"cell_angstrom": [10.5, 10.5, 30.0], "elements": "O O Si O O O O O O O Si O O O Si Si O O Si Si O O Si Si O O Si O Si Si O Si Si Si Si Si O Si Si O Si O Si O O O O O Si O O O O O O Si O O O O O O O Si O O Si O O O O O O Hf Hf Hf O O O Hf O O O O O Hf O O O Hf Hf Hf O O O Hf O O O O O Hf O O O O O O O Hf O O O O Hf O Hf O O Hf Hf O O O Hf O O O O O Hf O Hf Hf Hf Hf O Hf O O O Hf O Hf O O Ac O Ce Ce Ac O O O O Ce O O Ce O O O O Ce O O Ce", "tags": "10100010110100101111011010000011100011111111101011110000100000100001011122112221211122111112122221211212212122121111121221112222222111121112222111111111111111111111111", "positions_angstrom": [[9.182, 2.145, 10.971], [10.096, 2.97, 6.265], [3.965, 0.666, 12.424], [10.276, 7.886, 8.388], [8.275, 9.634, 7.744], [0.673, 5.413, 7.506], [8.21, 4.499, 10.666], [6.567, 9.819, 5.6], [1.04, 6.45, 9.98], [0.901, 10.081, 14.345], [7.968, 6.648, 6.614], [9.178, 6.961, 12.124], [10.433, 0.871, 7.809], [6.603, 4.826, 8.606], [7.864, 7.647, 11.461], [10.237, 1.318, 6.254], [10.273, 10.405, 11.683], [5.081, 1.867, 12.634], [7.74, 9.741, 13.661], [1.597, 5.113, 10.699], [8.426, 7.992, 5.758], [3.384, 2.924, 11.232], [4.67, 3.388, 12.105], [3.906, 7.888, 8.164], [2.464, 8.555, 11.845], [9.047, 0.356, 5.63], [1.273, 0.52, 8.64], [5.052, 3.951, 6.784], [8.095, 9.594, 6.132], [8.754, 8.41, 8.696], [5.664, 4.194, 11.1], [2.93, 9.352, 10.539], [3.018, 2.877, 9.677], [2.573, 0.771, 6.1], [4.541, 2.48, 7.235], [5.128, 10.182, 6.265], [3.888, 0.124, 10.91], [5.03, 9.824, 14.958], [9.481, 1.171, 12.24], [8.421, 8.618, 10.244], [6.759, 5.056, 10.249], [7.187, 8.668, 12.533], [1.328, 1.084, 13.938], [2.493, 4.415, 9.515], [4.382, 10.041, 13.479], [2.347, 10.496, 7.536], [4.316, 4.147, 13.462], [4.578, 6.407, 8.015], [9.449, 3.567, 10.271], [0.262, 4.173, 11.018], [6.773, 6.587, 10.836], [10.473, 1.901, 13.364], [7.896, 7.128, 8.183], [5.435, 1.147, 6.947], [3.135, 2.264, 6.439], [9.962, 4.317, 7.227], [9.062, 9.099, 14.334], [4.354, 2.448, 8.841], [2.32, 7.533, 7.925], [6.473, 6.124, 6.256], [8.878, 5.3, 6.504], [1.109, 0.936, 5.42], [3.954, 8.458, 9.651], [0.96, 6.769, 8.4], [9.624, 3.639, 8.674], [4.681, 8.892, 7.15], [5.628, 5.337, 7.407], [1.765, 1.921, 9.315], [3.78, 10.468, 5.341], [2.447, 1.102, 12.781], [4.596, 1.928, 18.748], [1.552, 9.86, 9.76], [6.099, 5.48, 22.541], [7.354, 1.978, 24.122], [8.751, 3.973, 19.216], [5.846, 1.896, 20.324], [8.822, 5.483, 22.727], [6.099, 1.979, 22.54], [6.062, 0.23, 24.497], [6.082, 5.39, 20.406], [6.06, 7.235, 24.496], [0.856, 7.19, 13.98], [5.461, 5.64, 15.605], [8.508, 4.712, 14.401], [0.807, 3.731, 24.489], [9.938, 7.231, 23.015], [10.38, 8.9, 18.852], [10.545, 7.245, 20.904], [7.164, 0.575, 19.573], [10.241, 9.318, 16.071], [8.934, -0.039, 18.745], [7.356, 8.977, 24.122], [8.487, 9.08, 17.227], [3.574, 1.982, 22.736], [6.102, 8.976, 22.539], [9.936, 3.731, 23.014], [0.808, 0.23, 24.489], [5.155, 5.374, 18.633], [8.824, 8.98, 22.728], [4.766, 3.761, 20.862], [1.847, 2.092, 18.424], [4.686, 7.234, 23.027], [3.179, 3.799, 16.671], [8.503, 7.229, 24.545], [3.248, 3.731, 24.549], [5.292, 7.25, 20.835], [6.06, 3.733, 24.497], [2.512, 8.537, 19.347], [8.501, 3.731, 24.541], [2.098, 8.98, 24.122], [10.437, 7.366, 16.816], [0.806, 7.231, 24.489], [4.414, 0.379, 16.029], [7.89, 8.594, 19.638], [8.857, 7.284, 18.333], [9.947, 0.58, 16.933], [0.839, 1.978, 20.271], [0.85, 5.475, 22.533], [10.015, 3.817, 20.888], [2.1, 5.479, 24.121], [7.355, 5.481, 24.122], [5.09, 9.022, 18.502], [7.834, 5.875, 19.624], [4.909, 0.162, 20.917], [9.937, 0.232, 23.016], [3.571, 8.983, 22.736], [3.247, 0.232, 24.551], [3.572, 5.482, 22.735], [0.846, 1.979, 22.534], [8.503, 0.23, 24.544], [4.688, 0.232, 23.028], [10.059, 0.19, 20.787], [1.719, 7.463, 17.788], [0.968, 9.131, 20.497], [6.066, 9.072, 20.266], [4.688, 3.733, 23.025], [10.165, 5.457, 18.74], [7.277, 4.698, 15.903], [4.768, 8.282, 15.29], [0.848, 8.976, 22.534], [8.82, 1.98, 22.728], [2.1, 1.98, 24.121], [3.246, 7.231, 24.55], [0.827, 5.417, 20.429], [1.989, 3.67, 20.505], [7.137, 3.47, 20.201], [3.277, 6.308, 14.251], [3.127, 6.773, 16.67], [0.388, 8.588, 12.564], [5.329, 7.128, 17.132], [0.34, 2.902, 16.642], [9.694, 2.088, 19.018], [8.464, 3.793, 17.247], [2.241, 5.89, 19.121], [8.106, 0.672, 12.933], [3.421, 3.9, 18.842], [6.626, 10.074, 14.767], [1.039, 4.626, 14.826], [4.278, 2.638, 15.371], [2.091, 5.466, 12.154], [2.082, 0.363, 20.275], [1.82, 9.375, 16.962], [6.206, 2.995, 15.767], [10.311, 5.211, 13.424], [7.523, 6.47, 17.022], [1.951, 1.859, 15.186], [3.245, 0.017, 18.315]]}, "run_times": ["melt and quench of 2 cells with the learned potential PET-MAD, 64 runs (167 atoms): 2,176 to 5,663 s each on 4 vCPUs (AMD EPYC, Intel Xeon).", "r²SCAN relaxation, 126 runs (167 atoms): 623 to 8,731 s each on 16 vCPUs (AMD EPYC, Intel Xeon).", "HSE06 single point, 4 runs (167 atoms): 1,169 to 1,828 s each on 16 vCPUs (AMD EPYC, Intel Xeon).", "r²SCAN relaxation, with no result as it passed its time limit: 21,604 s on 16 vCPUs (Intel Xeon)."]}